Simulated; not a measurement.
{"formula": "CH2ClF", "space_group": "P2_1", "property": "refractive index and optical absorption", "method": {"name": "r²SCAN+rVV10 by independent particles, moved to HSE06's gap, without excitons, local fields, phonons or spin–orbit coupling", "program": "dft", "known_error": "In our tests on three crystals of molecules or rare-gas atoms the refractive index was 6 to 9% too high, partly because their relaxed cells are denser than the measured ones."}, "notes": ["Local fields, which are strong in a molecule or a molecular ion, would lower the index most along its bonds, and can halve the birefringence.", "The onsets rest on HSE06's gap, which is too narrow in such crystals, and leave out excitons, which lower a real edge and so take back much of that error, or reverse it. In our two tests, that gap lay 0.3 and 0.4 eV above the measured edge of absorption.", "Coordinates of k are in the reciprocal axes of the conventional cell.", "The remaining notes are on the crystal's structure and ground state.", "In a crystal of molecules, the gap in r²SCAN+rVV10 was typically 35 to 45% narrower than by G₀W₀ in our tests."], "values": {"refractive_index_at_long_wavelengths": 1.55, "electronic_permittivity": 2.4, "refractive_index_at_589_nm": 1.56, "refractive_index_at_589_nm_by_polarisation": {"at 43° from a": 1.5, "along b": 1.51, "at 24° from c": 1.66}, "birefringence_at_long_wavelengths": 0.15, "birefringence_at_589_nm": 0.157, "abbe_number": 65, "onset_of_direct_absorption_at_1_per_μm_eV": 7.88, "onset_above_band_gap_eV": 0.12, "onset_of_direct_absorption_at_10_per_μm_eV": 7.99, "direct_absorption_at_589_nm_per_μm": 0, "efficiency_of_an_ideal_solar_cell_0.5_μm_thick_by_direct_absorption_percent": 0.0}, "structure": {"cell": {"a": 4.968, "b": 4.024, "c": 6.625, "beta": 108.79}, "sites": [["C", "2a", 0.1478, 0, 0.3097], ["H", "2a", 0.0772, 0.4475, 0.7636], ["H", "2a", 0.1962, 0.2617, 0.3418], ["Cl", "2a", 0.3272, 0.8629, 0.1311], ["F", "2a", 0.2484, 0.825, 0.4969]], "relaxed_in": "r²SCAN+rVV10", "starting_structure": "a measured one from the Crystallography Open Database"}, "ground_state": {"method": "r²SCAN+rVV10", "program": "dft", "energy_above_hull_meV_per_atom": 229, "magnetic_order": "none"}, "notes_on_the_results": {"notes": ["Every transition is moved up by 1.19 eV, which makes the least direct gap 7.78 eV, as in HSE06. The band gap in HSE06 is 7.76 eV, and without phonons nothing is absorbed between the two.", "The transition across r²SCAN+rVV10's least direct gap, at the zone-boundary point k = (0.5, 0, 0), is weak: its Kane energy 2|p|²/m is 0.07 eV, as a mean over polarisations. The first transition at that point whose mean Kane energy is 1 eV or more lies 1.08 eV higher.", "Some polarisation reaches 1 per μm at 7.81 eV, and at 8.05 eV all of them do, a spread of 0.24 eV. The first polarisation lies along b and the last at 30° from c, 90° apart.", "Up to 15 eV, the mean ε₂, smoothed by 0.1 eV, has 6 peaks, of which the lowest in energy and the most prominent are 1.5 at 8.6 eV, 4.9 at 10.2 eV, 2.3 at 11.6 eV and 4.3 at 13.4 eV.", "The remaining notes are on the crystal's structure and ground state.", "Its volume ends 6% smaller than in the measured structure from which it began. The calculation leaves out thermal and zero-point expansion."]}, "run_times": {"this_property": ["HSE06 single point with band energies (10 atoms, 50 k-points, bands at 8 k-points): 12 s on 16 vCPUs (AMD EPYC).", "r²SCAN+rVV10 single point with independent-particle optics (10 atoms, 120 k-points, 60-point k-mesh for the optics, 53 bands, k·p interpolation between the k-points): 24 s on 4 vCPUs (AMD EPYC).", "r²SCAN+rVV10 single point with independent-particle optics (10 atoms, 120 k-points, 1 k-point for the optics, 22 empty bands): 16 s on 4 vCPUs (AMD EPYC).", "Together these used 5.9 vCPU-minutes."]}}